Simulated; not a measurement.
{"formula": "LaScCu10", "space_group": "Pmmm", "property": "electric field gradients and quadrupole couplings", "method": {"name": "r²SCAN", "program": "dft", "known_error": "In our tests on 74 crystals, 83 quadrupole couplings of various elements lay typically 10% from the measured ones, and within 25% four times in five, though small ones can be far off."}, "notes": ["The gradients are for atoms at rest. Vzz is the tensor's principal value of largest size. A coupling is the size of eQVzz/h, for the isotope's tabulated quadrupole moment Q (Stone, IAEA, INDC(NDS)-0833, 2021). A site's number counts its element's sites in the structure's order."], "caution": "Some of these results are doubtful; see the notes after them.", "values": {"sites": {"La": {"Vzz_1e21_V_per_m2": 9.99, "asymmetry": 0.05, "isotope": "139La", "quadrupole_coupling_size_MHz": 49.8, "highest_NQR_line_MHz": 10.7}, "Sc": {"Vzz_1e21_V_per_m2": 3.52, "asymmetry": 0.22, "isotope": "45Sc", "quadrupole_coupling_size_MHz": 18.7, "highest_NQR_line_MHz": 3.99}, "Cu1": {"Vzz_1e21_V_per_m2": 3.66, "asymmetry": 0.53, "Vzz_axis": "along b", "isotope": "63Cu", "quadrupole_coupling_size_MHz": 19.5, "highest_NQR_line_MHz": 10.2}, "Cu2": {"Vzz_1e21_V_per_m2": 6.65, "asymmetry": 0.57, "Vzz_axis": "along b", "isotope": "63Cu", "quadrupole_coupling_size_MHz": 35.4, "highest_NQR_line_MHz": 18.6}, "Cu3": {"Vzz_1e21_V_per_m2": -3.6, "asymmetry": 0.41, "Vzz_axis": "along a", "isotope": "63Cu", "quadrupole_coupling_size_MHz": 19.2, "highest_NQR_line_MHz": 9.85}, "Cu4": {"Vzz_1e21_V_per_m2": -3.98, "asymmetry": 0.06, "Vzz_axis": "along a", "isotope": "63Cu", "quadrupole_coupling_size_MHz": 21.2, "highest_NQR_line_MHz": 10.6}, "Cu5": {"Vzz_1e21_V_per_m2": 4.98, "asymmetry": 0.48, "Vzz_axis": "at 60° to its shortest bond (to Cu)", "isotope": "63Cu", "quadrupole_coupling_size_MHz": 26.5, "highest_NQR_line_MHz": 13.7}}}, "structure": {"cell": {"a": 4.062, "b": 4.975, "c": 8.66}, "sites": [["La", "1a", 0, 0, 0], ["Sc", "1g", 0, 0.5, 0.5], ["Cu", "1d", 0.5, 0, 0.5], ["Cu", "1f", 0.5, 0.5, 0], ["Cu", "2q", 0, 0, 0.3444], ["Cu", "2r", 0, 0.5, 0.1825], ["Cu", "4v", 0.5, 0.2551, 0.2604]], "relaxed_in": "r²SCAN", "starting_structure": "a calculated one from the Alexandria database"}, "ground_state": {"method": "r²SCAN", "program": "dft", "energy_above_hull_meV_per_atom": 18, "magnetic_order": "none"}, "notes_on_the_results": {"notes": ["By Löwdin's projections, Cu2's d orbitals hold 9.76 electrons, and dxy + dx²−y² − (dxz + dyz)/2 − dz² is 0.00, with z along the axis of Vzz; Cu4's d orbitals hold 9.73 electrons, and dxy + dx²−y² − (dxz + dyz)/2 − dz² is 0.00, with z along the axis of Vzz; Cu5's d orbitals hold 9.76 electrons, and dxy + dx²−y² − (dxz + dyz)/2 − dz² is −0.01, with z along the axis of Vzz. These counts move charge from anions to cations, so they compare only between sites with like neighbours, and to about 0.03 electron. A positive imbalance makes Vzz more positive, but uneven p orbitals, which aren't counted, often outweigh it.", "At La and Sc, a coarser mesh of k-points may change the gradient by up to a quarter, or by 0.04 × 10²¹ V/m² where it is small."]}, "run_times": {"this_property": ["r²SCAN single point with electric field gradients (12 atoms, 990 k-points): 44 s on 16 vCPUs (Intel Xeon).", "r²SCAN single point with electric field gradients (12 atoms, 504 k-points): 1.9 min on 4 vCPUs (Intel Xeon).", "r²SCAN single point (12 atoms, 504 k-points): 2.4 min on 4 vCPUs (Intel Xeon).", "Together these used 29 vCPU-minutes."]}}